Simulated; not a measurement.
{"formula": "VRhPd", "space_group": "I4mm", "property": "a calculation that gave no result", "of": {"calculation": "magnetocrystalline anisotropy", "settings": {"functional": "r2SCAN", "self-consistent": false}}, "method": {"name": "magnetocrystalline anisotropy, for the crystal as relaxed in r²SCAN", "program": "dft"}, "notes": ["The remaining notes are on the crystal's structure and ground state.", "A non-collinear magnetic order, of which none was calculated, may be lower.", "r²SCAN can give a metal moments that are too large, or that the real one lacks, and can choose the wrong order."], "caution": "The crystal's structure or ground state is in some doubt; see the notes after the results.", "structure": {"cell": {"a": 2.752, "c": 11.119}, "sites": [["V", "2a", 0, 0, 0], ["Rh", "2a", 0, 0, 0.3525], ["Pd", "2a", 0, 0, 0.6661]], "relaxed_in": "r²SCAN", "starting_structure": "a calculated one from the Alexandria database"}, "ground_state": {"method": "r²SCAN", "program": "dft", "energy_above_hull_meV_per_atom": 67, "magnetic_order": "antiferromagnetic"}, "notes_on_the_results": {"notes": ["The anisotropy is not settled, since the spins' response to spin–orbit coupling comes out unstable. An unstable response may be the method's fault, or the calculated collinear order may be no minimum.", "The remaining notes are on the crystal's structure and ground state.", "In its magnetic order, a distortion strains the crystal by up to 0.2% and shifts atoms by up to 0.02 Å, which is averaged out in the structure that is given."]}, "run_times": {"this_calculation": ["r²SCAN single point with force-theorem magnetic anisotropy, stopped by an error, 3 runs (12 atoms, 300 k-points, spin-polarised): 2.2 to 5.2 min each on 16 vCPUs (Intel Xeon), summing to 9.7 min."]}}